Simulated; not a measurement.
{"formula": "V3GaC2", "space_group": "P6_3/mmc", "property": "Raman spectrum", "method": {"name": "harmonic modes at Γ, from force constants by perturbation theory in r²SCAN", "program": "The DFT code, with our own scripts for the modes and their symmetries", "known_error": "In our tests on 8 metals, half of 23 measured Raman lines were met within 2.1%, but three were 13 to 15% off."}, "notes": ["Only a few kinds of bond are examined in naming a mode's motion, so it may also stretch others.", "The lines' areas aren't calculated.", "The k-points can move a metal's low modes far: in our tests a denser mesh raised one by half in one metal, and made a large imaginary one real in another."], "caution": "Some of these results are doubtful; see the notes after them.", "values": {"lines_allowed_by_symmetry": 7, "strongest_line_cm-1": null, "strongest_line_percent_of_area": null, "strongest_line_efficiency_1e-9_per_cm_per_sr": null, "total_efficiency_1e-9_per_cm_per_sr": null, "lines": [{"frequency_cm-1": 88, "symmetry": "E2g", "kinetic_energy_and_motion": "Ga 90%"}, {"frequency_cm-1": 175, "symmetry": "E2g", "kinetic_energy_and_motion": "V 85%"}, {"frequency_cm-1": 182, "symmetry": "E1g", "kinetic_energy_and_motion": "V 94%"}, {"frequency_cm-1": 284, "symmetry": "A1g", "kinetic_energy_and_motion": "V 95%"}, {"frequency_cm-1": 650, "symmetry": "E2g", "kinetic_energy_and_motion": "C 94%; stretches V–C"}, {"frequency_cm-1": 651, "symmetry": "E1g", "kinetic_energy_and_motion": "C 94%; stretches V–C"}, {"frequency_cm-1": 698, "symmetry": "A1g", "kinetic_energy_and_motion": "C 95%; stretches V–C"}], "optical_modes_by_where_symmetry_allows_them": {"Raman": "2A1g + 2E1g + 3E2g", "infrared": "3A2u + 3E1u", "neither Raman nor infrared": "3B1g + 3B2u + 3E2u"}}, "structure": {"cell": {"a": 2.919, "c": 17.603}, "sites": [["V", "2a", 0, 0, 0], ["V", "4f", "1/3", "2/3", 0.1303], ["Ga", "2b", 0, 0, 0.25], ["C", "4f", "1/3", "2/3", 0.57]], "relaxed_in": "r²SCAN", "starting_structure": "a calculated one, made by putting other elements into a structure from the Materials Project or the Crystallography Open Database and relaxing it with the learned potential PET-OMat"}, "ground_state": {"method": "r²SCAN", "program": "dft", "energy_above_hull_meV_per_atom": 0, "magnetic_order": "none"}, "notes_on_the_results": {"notes": ["In r²SCAN the crystal has no gap, so any laser would be in resonance.", "A separate calculation of its harmonic spectrum, by frozen waves, found no imaginary mode at its own wavevectors."]}, "run_times": {"this_property": ["r²SCAN DFPT Γ-point phonons with their ground state (12 atoms, 867 k-points): 14 min on 16 vCPUs (Intel Xeon)."]}}